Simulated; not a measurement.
{"formula": "TiC", "space_group": "Fm-3m", "property": "the elastic constants, and the bulk, shear and Young's moduli", "method": {"name": "small strains, starting from the crystal as relaxed in optB88-vdW", "program": "VASP 6.6.1", "run_in": "optB88-vdW", "as_run": ["VASP strained the relaxed crystal, in optB88-vdW."], "in_general": "The cell is strained slightly along each independent direction, its atoms are relaxed, and the elastic constants are read from the stresses, in the ground state's own method and magnetic order. The moduli are Hill's means for a dense polycrystal at 0 K. They say how a perfect crystal gives at first, and nothing of when it yields or breaks. Our DFT code, VASP or ABINIT gives the forces and stresses, and our own scripts fit the constants to them. Outside our DFT code they also relax the atoms, and they correct VASP's stress for its cutoff."}, "notes": ["VASP strained the relaxed crystal, in optB88-vdW."], "values": {"bulk_modulus_in_GPa": 254, "shear_modulus_in_GPa": 182, "Young's_modulus_in_GPa": 441}, "structure": {"cell": {"a": 4.332}, "sites": [["Ti", "4a", 0, 0, 0], ["C", "4b", 0.5, 0.5, 0.5]], "relaxed_in": "optB88-vdW", "starting_structure": "a measured one from the Crystallography Open Database"}, "notes_on_the_results": {"notes": ["Elastic constants in GPa (atoms relaxed under strains of about 2%): C₁₁ = 521, C₁₂ = 120, C₄₄ = 171.", "A polycrystal, by Hill's mean: bulk modulus 254 GPa, shear modulus 182 GPa, Young's modulus 441 GPa, Poisson's ratio 0.21."]}, "run_times": {"this_calculation": ["The learned potential PET-OMat, finite-difference Hessian to precondition DFT's relaxation, 2 runs (2 atoms): 1 s each on 4 vCPUs (AMD EPYC).", "VASP, optB88-vdW relaxation in a fixed cell for the elastic constants, 2 runs (2 atoms, 27×27×27 k-mesh, 1 step): 1.9 min each on 16 vCPUs (AMD EPYC).", "Together these used 61 vCPU-minutes."]}}